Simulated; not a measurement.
{"material": "amorphous SiO₂/largely crystalline HfO₂ with an oxide layer of 50% B and 50% Lu", "family": "dipole layers between amorphous silica and largely crystalline hafnia", "design": {"dopant": "B", "codopant": "Lu", "share": 50}, "added_cations_1e14_per_cm2": {"B": 3.63, "Lu": 3.63}, "method": "Learned potentials made this structure. NEP89 quenched the two films, and PET-MAD relaxed them, and then, with every mass set to 25 u, melted the middle of the stack at 5000 K, held it at 3200 K for 4.5 ps, cooled it to 1400 K in 9 ps and then to 100 K, and relaxed it. r²SCAN at 500 eV (PAW, Γ point, dipole correction) then relaxed it for up to 12 steps, towards 0.12 eV/Å. Atoms tagged 0 stayed where the potentials put them, and those tagged 2 moved as one body. The undoped stacks' and crystalline oxides' values were calculated beforehand in the DFT code, with the same PAW files. A threshold shift is the vacuum step of a blank, which is the same stack with a layer of HfO₂, less this stack's.", "check_against_measurements": "This method missed its check: for six elements, differences between mean shifts were 0.32 V off, where 0.25 was allowed and predicting no change gives 0.44. That supports a large change's direction, and not its size. The other quantities are unchecked. No measured shift was compared for B. No measured shift was compared for Lu.", "limits": "There is no silicon channel, gate metal or fixed charge, and the layer was put at the interface by hand. The potentials have no explicit long-range electrostatics. PET-MAD's energies favour large dipoles more than r²SCAN's do, so it probably exaggerates differences between layers. The slab's free faces can set its gap. The melt's height is fixed by an assumed volume for each oxide, which the added thickness mostly repeats.", "note": "This is one small glass. Its step scatters from glass to glass by 0.6 to 1.2 V, depending on the layer, so only the mean of many is a prediction. A state's shares are as the DFT code divides it among the atoms, and another division would give other shares.", "zero_of_the_shifts": "The blank only adds HfO₂ to HfO₂, which should shift nothing, yet its vacuum step lies 0.26 ± 0.05 V from that of the stack with no layer, for an unknown cause. So the zero of these shifts is unsure by about that much, and those from the blank were mostly more negative than the measured ones. This layer's mean shift is negative from the blank and positive from the stack with no layer, so the calculation doesn't show which way it moves a threshold.", "threshold_shift_of_all_cells_V": {"mean": -0.141, "standard_error": 0.079, "cells": 125, "mean_from_the_stack_with_no_layer": 0.133}, "r2SCAN": {"vacuum_step_hafnia_less_silica_eV": -0.866, "slab_gap_eV": 4.048, "highest_filled_state_shares": {"O": 0.91, "Si": 0.0, "Hf": 0.02, "Lu": 0.06, "B": 0.01}, "lowest_empty_state_shares": {"O": 0.4, "Si": 0.0, "Hf": 0.6, "Lu": 0.0, "B": 0.0}, "threshold_shift_V": -0.53, "largest_force_left_eV_per_angstrom": 0.091, "dopants": {"B": {"effective_coordination_number": 2.97, "oxygen_bond_angstrom": 1.377, "share_of_its_oxygens_on_Si": 0.0, "share_of_its_oxygens_on_Hf": 0.82}, "Lu": {"effective_coordination_number": 4.99, "oxygen_bond_angstrom": 2.187, "share_of_its_oxygens_on_Si": 0.21, "share_of_its_oxygens_on_Hf": 0.84}}, "Si_O_Si_bridges": 45, "oxygens_on_one_Si": 6, "O_O_bonds": 0}, "structure_from_the_learned_potentials": {"cell_angstrom": [10.5, 10.5, 29.0], "elements": "O O Si O Si O O O O O Si Si O O O O O O O Si O O Si O O O O O Si O O O O Si O Si O Si O O Si O O O Si O O O Si O Si Si Si Si Si O O O O O O O O O Si Si Si Si O Si O Si O O O Hf O O O O O O O Hf Hf O O O O O Hf Hf O O O O O O Hf Hf O O Hf O Hf O O Hf Hf O Hf Hf O O Hf O Hf O O Hf O O O O O O Hf O Hf O O Hf O O O Hf O Hf Hf O O Hf Hf O O O Lu O Lu O O O O B O B O B Lu Lu O B O O", "tags": "11101100100001111100010011001010101110101001101101000000001100000111111121221212111222211121221111211111122112211222122221212222112211121122211211111111111111111111", "positions_angstrom": [[2.801, 3.657, 12.222], [0.247, 7.234, 10.015], [1.259, 0.688, 9.359], [2.556, 7.418, 8.784], [3.197, 2.833, 13.58], [9.162, 5.395, 17.904], [2.048, 0.667, 7.957], [3.734, 3.728, 6.023], [1.217, 9.631, 9.869], [0.396, 8.59, 7.739], [4.088, 7.032, 8.433], [5.14, 9.681, 6.904], [4.251, 5.845, 7.346], [2.033, 1.348, 10.627], [3.79, 9.98, 11.129], [8.657, 1.868, 11.047], [9.402, 9.746, 15.249], [0.798, 5.382, 11.801], [7.866, 5.01, 7.634], [4.957, 4.532, 6.708], [5.914, 10.472, 8.106], [8.247, 10.459, 9.358], [1.022, 4.642, 8.597], [4.654, 8.32, 7.644], [8.01, 1.256, 13.665], [6.223, 9.068, 10.245], [7.579, 8.41, 7.935], [7.849, 2.363, 8.374], [0.294, 3.076, 14.638], [9.134, 9.117, 5.862], [1.891, 2.89, 14.57], [1.551, 3.405, 7.685], [7.148, 4.188, 10.021], [1.189, 8.236, 9.087], [5.937, 10.204, 12.624], [10.205, 5.849, 10.683], [5.05, 7.876, 12.156], [7.139, 3.821, 8.454], [3.392, 6.033, 11.721], [9.204, 5.132, 5.491], [2.294, 4.913, 11.366], [6.347, 9.361, 5.829], [3.873, 10.435, 6.231], [2.234, 4.784, 9.716], [5.224, 9.339, 11.49], [7.524, 7.031, 5.748], [6.091, 5.554, 11.904], [10.2, 4.63, 9.56], [2.306, 0.413, 6.373], [10.338, 1.428, 9.107], [7.704, 5.474, 6.086], [7.001, 9.549, 8.929], [0.225, 5.644, 5.879], [2.143, 3.384, 6.143], [7.676, 8.526, 6.309], [5.615, 3.677, 7.924], [6.231, 4.824, 5.679], [2.024, 1.841, 5.64], [4.942, 6.649, 9.747], [7.882, 3.757, 12.58], [0.423, 7.21, 5.423], [0.58, 5.734, 7.473], [1.295, 9.807, 5.707], [1.266, 4.502, 5.314], [0.193, 8.676, 6.148], [4.883, 6.483, 11.368], [7.469, 4.85, 11.444], [8.754, 1.477, 9.464], [8.708, 5.914, 11.298], [8.67, 2.33, 12.602], [6.681, 10.243, 15.527], [2.662, 0.433, 11.842], [9.135, 6.965, 21.851], [4.576, 3.127, 19.096], [7.385, 9.717, 23.625], [5.638, 8.428, 23.245], [3.902, 0.555, 20.039], [2.139, 4.445, 21.661], [3.619, 8.47, 19.462], [3.889, 2.035, 23.684], [10.399, 2.172, 15.981], [6.764, 2.072, 17.276], [6.089, 4.378, 17.327], [9.141, 3.186, 23.249], [0.386, 0.601, 22.151], [5.643, 4.436, 21.664], [0.391, 2.035, 23.678], [5.737, 9.806, 18.208], [0.433, 7.404, 13.982], [8.922, 9.178, 12.546], [9.136, 8.429, 23.244], [0.638, 1.747, 17.938], [3.882, 9.719, 23.619], [7.386, 7.277, 23.672], [0.423, 0.525, 20.009], [4.384, 1.31, 17.183], [3.783, 5.462, 19.914], [7.516, 5.615, 20.129], [7.387, 5.846, 22.145], [5.58, 1.402, 18.962], [7.259, 0.309, 20.012], [2.103, 3.301, 17.802], [6.092, 8.689, 19.77], [7.902, 3.583, 15.95], [2.194, 9.902, 19.556], [3.884, 7.279, 23.671], [3.887, 4.474, 23.617], [1.881, 4.455, 19.463], [0.027, 9.224, 13.545], [0.382, 9.72, 23.616], [3.885, 5.848, 22.145], [9.19, 9.832, 19.39], [5.689, 6.831, 18.835], [7.391, 2.033, 23.686], [3.887, 0.601, 22.157], [0.388, 4.476, 23.612], [10.495, 6.941, 18.271], [5.641, 9.687, 21.666], [2.138, 6.967, 21.847], [5.641, 3.183, 23.252], [2.14, 1.715, 21.863], [9.3, 0.778, 17.928], [5.636, 6.961, 21.855], [1.887, 0.247, 17.79], [2.134, 9.691, 21.661], [9.139, 4.44, 21.662], [2.14, 3.187, 23.247], [5.64, 1.712, 21.87], [7.449, 9.825, 13.752], [10.162, 2.423, 13.251], [9.138, 1.715, 21.865], [7.388, 0.598, 22.158], [1.872, 6.139, 18.297], [0.469, 8.564, 19.352], [7.248, 3.142, 19.535], [2.136, 8.431, 23.24], [0.349, 6.737, 16.231], [5.821, 4.692, 19.443], [0.386, 5.85, 22.139], [7.391, 4.473, 23.62], [9.131, 9.69, 21.664], [8.93, 4.23, 19.614], [3.783, 6.9, 18.339], [0.387, 7.28, 23.667], [7.952, 8.281, 19.648], [1.52, 10.097, 12.639], [8.844, 5.57, 15.791], [3.87, 5.663, 16.553], [4.795, 9.987, 16.411], [3.392, 1.324, 12.977], [0.22, 5.645, 20.016], [8.214, 7.692, 15.319], [4.365, 3.228, 14.578], [3.363, 6.731, 15.893], [0.178, 3.146, 19.405], [6.92, 3.386, 16.873], [9.254, 8.522, 17.372], [1.068, 6.865, 15.067], [4.007, 3.368, 16.692], [8.338, 1.291, 16.072], [2.41, 6.637, 14.93], [8.928, 8.593, 16.044], [10.277, 4.566, 14.751], [3.718, 7.982, 16.449]]}, "structure_after_r2SCAN": {"cell_angstrom": [10.5, 10.5, 29.0], "elements": "O O Si O Si O O O O O Si Si O O O O O O O Si O O Si O O O O O Si O O O O Si O Si O Si O O Si O O O Si O O O Si O Si Si Si Si Si O O O O O O O O O Si Si Si Si O Si O Si O O O Hf O O O O O O O Hf Hf O O O O O Hf Hf O O O O O O Hf Hf O O Hf O Hf O O Hf Hf O Hf Hf O O Hf O Hf O O Hf O O O O O O Hf O Hf O O Hf O O O Hf O Hf Hf O O Hf Hf O O O Lu O Lu O O O O B O B O B Lu Lu O B O O", "tags": "11101100100001111100010011001010101110101001101101000000001100000111111121221212111222211121221111211111122112211222122221212222112211121122211211111111111111111111", "positions_angstrom": [[2.816, 3.702, 12.036], [0.234, 7.255, 9.984], [1.266, 0.686, 9.354], [2.556, 7.418, 8.784], [3.29, 3.029, 13.433], [9.11, 5.928, 17.511], [2.048, 0.667, 7.957], [3.734, 3.728, 6.023], [1.247, 9.634, 9.877], [0.396, 8.59, 7.739], [4.088, 7.032, 8.433], [5.14, 9.681, 6.904], [4.251, 5.845, 7.346], [2.038, 1.426, 10.575], [3.888, 10.168, 11.025], [8.725, 2.028, 10.96], [9.535, 10.122, 15.006], [0.774, 5.413, 11.751], [7.866, 5.01, 7.634], [4.957, 4.532, 6.708], [5.914, 10.472, 8.106], [8.221, 10.483, 9.383], [1.022, 4.642, 8.597], [4.654, 8.32, 7.644], [8.1, 1.508, 13.522], [6.245, 9.047, 10.248], [7.579, 8.41, 7.935], [7.849, 2.363, 8.374], [0.391, 3.433, 14.448], [9.134, 9.117, 5.862], [1.996, 3.152, 14.454], [1.551, 3.405, 7.685], [7.111, 4.26, 9.998], [1.189, 8.236, 9.087], [5.951, 10.249, 12.618], [10.182, 5.884, 10.641], [4.931, 7.984, 12.124], [7.139, 3.821, 8.454], [3.342, 6.124, 11.705], [9.204, 5.132, 5.491], [2.276, 5.001, 11.297], [6.347, 9.361, 5.829], [3.873, 10.435, 6.231], [2.242, 4.865, 9.66], [5.244, 9.417, 11.461], [7.524, 7.031, 5.748], [6.087, 5.697, 11.898], [10.195, 4.629, 9.552], [2.306, 0.413, 6.373], [10.34, 1.386, 9.049], [7.704, 5.474, 6.086], [7.001, 9.549, 8.929], [0.225, 5.644, 5.879], [2.143, 3.384, 6.143], [7.676, 8.526, 6.309], [5.615, 3.677, 7.924], [6.231, 4.824, 5.679], [2.024, 1.841, 5.64], [4.938, 6.666, 9.745], [7.931, 3.942, 12.508], [0.423, 7.21, 5.423], [0.58, 5.734, 7.473], [1.295, 9.807, 5.707], [1.266, 4.502, 5.314], [0.193, 8.676, 6.148], [4.836, 6.572, 11.366], [7.44, 4.988, 11.38], [8.771, 1.487, 9.436], [8.672, 6.052, 11.192], [8.769, 2.551, 12.482], [6.765, 10.687, 15.361], [2.78, 0.598, 11.782], [9.036, 7.569, 21.48], [4.524, 3.682, 18.662], [7.286, 10.321, 23.254], [5.539, 9.032, 22.874], [3.788, 1.124, 19.671], [2.04, 5.049, 21.291], [3.502, 8.986, 19.086], [3.79, 2.639, 23.313], [10.35, 2.58, 15.74], [6.612, 2.655, 16.9], [6.062, 4.988, 16.948], [9.042, 3.79, 22.878], [0.288, 1.205, 21.78], [5.544, 5.04, 21.294], [0.292, 2.639, 23.307], [5.606, 10.329, 17.869], [0.244, 7.551, 13.548], [9.008, 9.618, 12.298], [9.037, 9.033, 22.873], [0.536, 2.234, 17.69], [3.783, 10.323, 23.248], [7.287, 7.881, 23.301], [0.35, 1.105, 19.645], [4.267, 1.774, 16.838], [3.687, 6.005, 19.529], [7.425, 6.205, 19.751], [7.288, 6.45, 21.774], [5.483, 1.923, 18.592], [7.151, 0.904, 19.648], [2.015, 3.773, 17.523], [5.94, 9.218, 19.429], [7.876, 4.097, 15.616], [2.105, 10.431, 19.19], [3.785, 7.883, 23.3], [3.788, 5.078, 23.246], [1.772, 4.996, 19.109], [0.072, 9.462, 13.325], [0.283, 10.324, 23.245], [3.786, 6.452, 21.774], [9.065, 10.355, 19.088], [5.577, 7.384, 18.458], [7.292, 2.637, 23.315], [3.788, 1.205, 21.786], [0.29, 5.08, 23.242], [10.423, 7.474, 17.93], [5.542, 10.291, 21.296], [2.038, 7.571, 21.476], [5.542, 3.787, 22.881], [2.041, 2.319, 21.492], [9.181, 1.263, 17.633], [5.538, 7.565, 21.484], [1.778, 0.741, 17.434], [2.035, 10.295, 21.29], [9.04, 5.044, 21.291], [2.041, 3.791, 22.876], [5.541, 2.316, 21.499], [7.56, 10.021, 13.66], [10.273, 2.77, 13.063], [9.038, 2.32, 21.494], [7.289, 1.202, 21.787], [1.78, 6.642, 17.909], [0.366, 9.115, 19.01], [7.176, 3.724, 19.159], [2.037, 9.035, 22.87], [0.288, 7.314, 15.865], [5.747, 5.265, 19.055], [0.287, 6.454, 21.769], [7.292, 5.077, 23.249], [9.032, 10.294, 21.294], [8.83, 4.809, 19.251], [3.678, 7.424, 17.956], [0.288, 7.884, 23.296], [7.801, 8.846, 19.36], [1.7, 10.251, 12.626], [8.875, 6.012, 15.395], [3.762, 6.161, 16.174], [4.762, 10.497, 15.997], [3.521, 1.491, 12.92], [0.119, 6.234, 19.654], [8.151, 8.238, 14.935], [4.477, 3.569, 14.32], [3.282, 7.238, 15.509], [0.062, 3.722, 19.086], [6.841, 3.961, 16.505], [9.1, 8.95, 17.086], [0.976, 7.23, 14.675], [3.914, 3.843, 16.397], [8.239, 1.804, 15.793], [2.329, 7.154, 14.535], [8.927, 9.056, 15.756], [10.457, 4.954, 14.585], [3.654, 8.488, 16.048]]}, "run_times": ["melt and quench of 2 cells with the learned potential PET-MAD, 64 runs (164 atoms): 3,859 to 5,714 s each on 4 vCPUs (AMD EPYC, Intel Xeon).", "r²SCAN relaxation, 127 runs (164 atoms): 118 to 786 s each on 16 vCPUs (AMD EPYC, Intel Xeon).", "HSE06 single point, 4 runs (164 atoms): 453 to 815 s each on 16 vCPUs (AMD EPYC, Intel Xeon)."]}